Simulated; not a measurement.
{"formula": "CsK4AgP2", "space_group": "P6_3/mmc", "property": "Bader charges", "method": {"name": "r²SCAN+rVV10, with Bader's analysis of the density", "program": "our DFT code", "known_error": "In our tests on over 100 crystals, our DFT code's and VASP's mean charges of an element differed by 0.01 e in the median, and by about 0.3 e at most, in perchlorates, where our DFT code's match a calculation with all the electrons."}, "notes": ["A Bader charge is not an oxidation state: in a salt it's usually smaller, and in an alloy it also counts how the atoms share the space.", "Our own script averages the atoms' charges, and gives any maximum of the density on a bond between two like atoms of a non-metal or metalloid to those atoms."], "caution": "The crystal's structure or ground state is in some doubt; see the notes after the results.", "structure": {"cell": {"a": 5.743, "c": 18.777}, "sites": [["Cs", "2c", "1/3", "2/3", 0.25], ["K", "4e", 0, 0, 0.1375], ["K", "4f", "1/3", "2/3", 0.0487], ["Ag", "2d", "1/3", "2/3", 0.75], ["P", "4f", "1/3", "2/3", 0.6206]], "relaxed_in": "r²SCAN+rVV10", "starting_structure": "a calculated one, made by putting other elements into a structure from the Materials Project or the Crystallography Open Database and relaxing it with the learned potential PET-OMat"}, "values": {"mean_charges_e": {"Cs": 0.65, "K": 0.73, "Ag": -0.32, "P": -1.62}, "mean_basin_volumes_Å3": {"Cs": 37.9, "K": 25.4, "Ag": 30.0, "P": 49.1}}, "ground_state": {"method": "r²SCAN+rVV10", "program": "our DFT code", "energy_above_hull_meV_per_atom": 8, "magnetic_order": "none"}, "notes_on_the_results": {"notes": ["The remaining notes are on the crystal's structure and ground state.", "At its size, the gap in r²SCAN+rVV10 is typically 20 to 40% too narrow, by our tests, and can be under half the real one."]}, "run_times": {"this_property": ["Our DFT code, r²SCAN+rVV10 single point with Bader charges (16 atoms, 98 k-points): 56 s on 4 vCPUs (Intel Xeon)."]}}